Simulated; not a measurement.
{"material": "amorphous SiO₂/largely crystalline HfO₂ with an oxide layer of 75% Gd and 25% Th", "family": "dipole layers between amorphous silica and largely crystalline hafnia", "design": {"dopant": "Gd", "codopant": "Th", "share": 25}, "added_cations_1e14_per_cm2": {"Gd": 5.44, "Th": 1.81}, "method": "Learned potentials made this structure. NEP89 quenched the two films, and PET-MAD relaxed them, and then, with every mass set to 25 u, melted the middle of the stack at 5000 K, held it at 3200 K for 4.5 ps, cooled it to 1400 K in 9 ps and then to 100 K, and relaxed it. r²SCAN in VASP at 420 eV (PAW, Γ point, dipole correction) then relaxed it for up to 12 steps, towards 0.12 eV/Å. Atoms tagged 0 stayed where the potentials put them, and those tagged 2 moved as one body. A threshold shift is the vacuum step of a blank, which is the same stack with a layer of HfO₂, less this stack's. The learned potential is poor for open 4f shells, so it melted Y in place of Gd, and only the DFT relaxation tells the two apart. There Gd is trivalent, with its 4f electrons held in the core, so their levels are left out of the gap. Our DFT code has no PAW file of Eu, Gd or Yb with 4f in the core, so VASP calculated these cells. The undoped ones are our DFT code's.", "check_against_measurements": "This method missed its check: for six elements, differences between mean shifts were 0.32 V off, where 0.25 was allowed and predicting no change gives 0.44. That supports a large change's direction, and not its size. The other quantities are unchecked. Measured with Gd alone, in other stacks: about −0.35 V from a cap of unknown dose, though +0.11 V without the gate's silicon overlayer (Caraveo-Frescas et al., Applied Physics Letters, 2012). No measured shift was compared for Th.", "limits": "There is no silicon channel, gate metal or fixed charge, and the layer was put at the interface by hand. The potentials have no explicit long-range electrostatics. PET-MAD's energies favour large dipoles more than r²SCAN's do, so it probably exaggerates differences between layers. The slab's free faces can set its gap. The melt's height is fixed by an assumed volume for each oxide, which the added thickness mostly repeats.", "note": "This is one small glass. Its step scatters from glass to glass by 0.6 to 1.2 V, depending on the layer, so only the mean of many is a prediction. A state's shares are of its weight inside VASP's PAW spheres, and another division would give other shares.", "zero_of_the_shifts": "The blank only adds HfO₂ to HfO₂, which should shift nothing, yet its vacuum step lies 0.26 ± 0.05 V from that of the stack with no layer, for an unknown cause. So the zero of these shifts is unsure by about that much, and those from the blank were mostly more negative than the measured ones.", "threshold_shift_of_all_cells_V": {"mean": -0.355, "standard_error": 0.073, "cells": 128, "mean_from_the_stack_with_no_layer": -0.09}, "r2SCAN": {"vacuum_step_hafnia_less_silica_eV": -2.267, "slab_gap_eV": 3.712, "highest_filled_state_shares": {"O": 0.91, "Si": 0.01, "Hf": 0.01, "Gd": 0.07, "Th": 0.01}, "lowest_empty_state_shares": {"O": 0.14, "Si": 0.0, "Hf": 0.86, "Gd": 0.0, "Th": 0.0}, "threshold_shift_V": 0.323, "largest_force_left_eV_per_angstrom": 0.357, "dopants": {"Gd": {"effective_coordination_number": 5.33, "oxygen_bond_angstrom": 2.294, "share_of_its_oxygens_on_Si": 0.48, "share_of_its_oxygens_on_Hf": 0.39}, "Th": {"effective_coordination_number": 4.61, "oxygen_bond_angstrom": 2.284, "share_of_its_oxygens_on_Si": 0.45, "share_of_its_oxygens_on_Hf": 0.27}}, "Si_O_Si_bridges": 42, "oxygens_on_one_Si": 12, "O_O_bonds": 0}, "structure_from_the_learned_potentials": {"cell_angstrom": [10.5, 10.5, 30.0], "elements": "O O O O O Si Si O Si Si Si Si O O O O O O Si O O O Si O Si Si O Si Si O O O O O O Si O O O O Si O O O O Si Si Si O O O Si Si Si O O O O O O O Si O O O Si O O Si Si O O Hf Hf O Hf Hf O Hf O O O O O Hf O O O O Hf O O Hf Hf Hf Hf Hf O Hf O O Hf Hf O O O O O O O O Hf O O Hf O Hf O O O O O Hf O O Hf O O O O O Hf O O O O Hf O Hf O O O Hf O O O O O Gd O Gd O O O O Gd O O Th Gd O O Gd Th Gd", "tags": "111000101010110100111100010011000101110011101011010100111101110001110000212121122211121111122121111122212111222222222221211111122122211121121222111111111111111111111", "positions_angstrom": [[7.694, 0.471, 10.478], [1.395, 7.837, 10.006], [9.626, 8.838, 13.054], [3.056, 2.138, 5.594], [9.836, 2.84, 7.887], [6.588, 8.017, 8.844], [7.331, 6.927, 14.401], [6.633, 6.939, 7.64], [2.875, 8.263, 9.619], [5.746, 5.693, 7.152], [6.151, 3.391, 11.587], [9.728, 3.36, 6.333], [9.69, 9.376, 10.399], [0.675, 0.762, 14.613], [7.892, 8.933, 8.689], [1.542, 2.001, 12.513], [4.562, 0.267, 6.762], [6.863, 2.815, 7.827], [6.37, 6.577, 11.712], [0.916, 3.35, 14.936], [7.655, 2.762, 11.68], [6.535, 7.352, 10.305], [1.737, 2.535, 6.428], [1.404, 1.349, 7.504], [3.181, 6.99, 7.007], [0.766, 6.362, 10.347], [0.522, 5.616, 8.836], [4.098, 9.515, 7.628], [10.344, 8.68, 11.667], [4.166, 9.545, 13.288], [2.936, 9.624, 8.78], [5.341, 8.984, 8.517], [10.031, 4.957, 6.458], [1.104, 9.912, 11.807], [1.696, 6.51, 6.606], [0.645, 0.987, 11.581], [3.762, 8.532, 10.903], [3.272, 5.076, 13.695], [3.284, 7.019, 8.642], [5.412, 4.876, 8.513], [1.547, 2.058, 14.168], [0.592, 1.535, 10.032], [6.318, 4.992, 11.499], [1.871, 3.975, 7.197], [5.303, 2.833, 12.812], [6.883, 3.196, 6.232], [2.057, 5.921, 13.111], [0.713, 4.86, 15.578], [3.531, 8.483, 6.506], [0.865, 5.829, 14.245], [0.426, 2.668, 5.472], [3.892, 8.187, 12.458], [5.512, 3.273, 8.627], [0.095, 1.511, 8.46], [10.114, 7.037, 11.287], [7.506, 7.0, 12.782], [1.664, 5.582, 11.505], [2.504, 7.558, 13.105], [6.562, 4.777, 6.103], [3.09, 1.726, 14.658], [7.351, 0.569, 13.228], [8.631, 10.082, 9.486], [9.449, 0.382, 8.362], [4.343, 6.039, 6.427], [8.344, 2.953, 5.625], [8.053, 1.215, 11.9], [5.497, 2.871, 10.172], [4.968, 6.988, 12.421], [0.892, 5.282, 7.298], [4.426, 1.811, 6.385], [4.299, 2.592, 7.808], [5.72, 2.302, 5.537], [7.351, 1.762, 24.098], [0.189, 2.605, 20.354], [2.098, 0.619, 24.517], [0.229, 8.194, 20.391], [3.85, 1.769, 24.097], [8.678, 2.158, 16.665], [8.75, 0.88, 18.109], [2.095, 5.872, 24.525], [0.348, 3.022, 22.519], [9.098, 8.312, 24.466], [9.112, 6.857, 20.851], [0.245, 1.288, 18.694], [3.721, 2.762, 20.432], [5.603, 0.619, 24.52], [3.897, 1.341, 18.894], [5.478, 6.223, 17.24], [1.992, 1.567, 20.511], [7.224, 2.927, 20.362], [5.558, 1.703, 20.876], [0.345, 5.548, 22.71], [3.846, 7.022, 24.095], [1.887, 0.138, 18.874], [9.098, 9.68, 22.988], [5.306, 5.412, 19.015], [7.539, 8.21, 20.268], [5.489, 4.222, 20.782], [9.194, 5.51, 19.38], [8.248, 7.166, 18.542], [9.096, 5.87, 24.528], [0.347, 1.765, 24.098], [5.599, 9.684, 22.992], [6.827, 1.771, 18.641], [5.598, 5.875, 24.524], [2.148, 9.132, 20.721], [7.137, 9.641, 18.804], [2.118, 4.174, 20.756], [7.35, 0.297, 22.7], [5.597, 3.061, 24.472], [9.099, 3.057, 24.48], [2.097, 9.686, 22.989], [2.095, 8.314, 24.461], [0.347, 8.274, 22.508], [7.348, 7.02, 24.097], [0.347, 0.301, 22.702], [9.098, 4.43, 23.005], [7.357, 3.02, 22.519], [5.594, 8.315, 24.467], [5.824, 7.002, 20.143], [3.849, 8.274, 22.509], [7.351, 4.499, 18.819], [1.966, 5.1, 18.773], [3.634, 8.156, 16.17], [0.538, 9.126, 18.645], [5.595, 0.318, 19.432], [3.406, 6.454, 19.426], [7.353, 8.269, 22.51], [3.847, 5.547, 22.712], [4.248, 9.274, 18.776], [3.851, 0.3, 22.704], [5.598, 4.435, 23.002], [2.1, 3.06, 24.472], [2.393, 0.376, 17.007], [9.011, 4.152, 20.899], [0.183, 4.037, 18.933], [0.346, 7.022, 24.094], [7.165, 5.356, 14.827], [4.022, 8.123, 20.378], [9.097, 0.614, 24.518], [9.161, 9.415, 20.81], [7.35, 5.546, 22.711], [2.095, 4.433, 23.001], [3.85, 3.022, 22.515], [5.817, 7.47, 14.787], [5.653, 9.409, 20.934], [9.64, 1.135, 12.225], [8.852, 1.716, 20.227], [9.778, 7.846, 16.963], [8.233, 7.885, 15.324], [9.258, 10.151, 14.616], [5.481, 3.513, 16.108], [5.205, 0.276, 15.963], [0.488, 8.701, 15.486], [9.804, 5.243, 16.349], [7.66, 3.988, 16.505], [0.52, 6.564, 19.095], [8.907, 9.901, 16.832], [2.35, 9.574, 15.092], [5.214, 0.946, 13.782], [3.78, 3.951, 18.673], [1.903, 5.044, 16.738], [4.027, 2.02, 16.748], [5.634, 8.572, 16.724], [4.847, 5.388, 15.115]]}, "structure_after_r2SCAN": {"cell_angstrom": [10.5, 10.5, 30.0], "elements": "O O O O O Si Si O Si Si Si Si O O O O O O Si O O O Si O Si Si O Si Si O O O O O O Si O O O O Si O O O O Si Si Si O O O Si Si Si O O O O O O O Si O O O Si O O Si Si O O Hf Hf O Hf Hf O Hf O O O O O Hf O O O O Hf O O Hf Hf Hf Hf Hf O Hf O O Hf Hf O O O O O O O O Hf O O Hf O Hf O O O O O Hf O O Hf O O O O O Hf O O O O Hf O Hf O O O Hf O O O O O Gd O Gd O O O O Gd O O Th Gd O O Gd Th Gd", "tags": "111000101010110100111100010011000101110011101011010100111101110001110000212121122211121111122121111122212111222222222221211111122122211121121222111111111111111111111", "positions_angstrom": [[7.757, 0.342, 10.556], [1.413, 7.756, 10.037], [9.255, 8.874, 12.901], [3.056, 2.138, 5.594], [9.836, 2.84, 7.887], [6.588, 8.017, 8.844], [7.237, 6.229, 14.258], [6.633, 6.939, 7.64], [2.854, 8.254, 9.618], [5.746, 5.693, 7.152], [6.182, 3.262, 11.514], [9.728, 3.36, 6.333], [9.812, 9.32, 10.275], [0.798, 0.449, 14.533], [7.892, 8.933, 8.689], [1.721, 1.718, 12.438], [4.562, 0.267, 6.762], [6.863, 2.815, 7.827], [6.377, 6.404, 11.578], [0.848, 3.012, 14.695], [7.681, 2.662, 11.649], [6.601, 7.324, 10.286], [1.737, 2.535, 6.428], [1.404, 1.349, 7.504], [3.181, 6.99, 7.007], [0.715, 6.322, 10.337], [0.522, 5.616, 8.836], [4.098, 9.515, 7.628], [10.186, 8.614, 11.661], [4.263, 9.217, 13.35], [2.936, 9.624, 8.78], [5.341, 8.984, 8.517], [10.031, 4.957, 6.458], [1.027, 9.721, 11.886], [1.696, 6.51, 6.606], [0.687, 0.82, 11.545], [3.726, 8.53, 10.916], [3.113, 4.667, 13.467], [3.284, 7.019, 8.642], [5.412, 4.876, 8.513], [1.643, 1.749, 14.075], [0.633, 1.425, 10.02], [6.351, 4.84, 11.255], [1.871, 3.975, 7.197], [5.364, 2.83, 12.839], [6.883, 3.196, 6.232], [1.976, 5.677, 13.033], [0.696, 4.44, 15.452], [3.531, 8.483, 6.506], [0.839, 5.585, 14.251], [0.426, 2.668, 5.472], [3.911, 7.958, 12.398], [5.512, 3.273, 8.627], [0.095, 1.511, 8.46], [10.053, 6.991, 11.278], [7.491, 6.656, 12.714], [1.516, 5.425, 11.459], [2.527, 7.286, 13.045], [6.562, 4.777, 6.103], [3.162, 1.51, 14.661], [7.438, 0.563, 13.289], [8.673, 10.044, 9.475], [9.449, 0.382, 8.362], [4.343, 6.039, 6.427], [8.344, 2.953, 5.625], [8.132, 1.141, 11.931], [5.491, 2.725, 10.138], [4.92, 6.735, 12.186], [0.892, 5.282, 7.298], [4.426, 1.811, 6.385], [4.299, 2.592, 7.808], [5.72, 2.302, 5.537], [7.294, 0.964, 23.869], [0.083, 1.848, 20.132], [2.041, -0.179, 24.289], [0.189, 7.443, 20.174], [3.793, 0.971, 23.869], [8.615, 1.357, 16.366], [8.599, 0.165, 17.942], [2.038, 5.074, 24.297], [0.29, 2.224, 22.29], [9.041, 7.514, 24.238], [9.051, 6.096, 20.659], [0.101, 0.499, 18.528], [3.657, 1.977, 20.255], [5.545, -0.18, 24.292], [3.804, 0.492, 18.843], [5.474, 5.191, 16.936], [1.874, 0.836, 20.304], [7.143, 2.196, 20.146], [5.528, 0.936, 20.684], [0.288, 4.75, 22.482], [3.788, 6.224, 23.866], [1.792, -0.581, 18.702], [9.041, 8.882, 22.76], [5.273, 4.634, 18.774], [7.521, 7.452, 20.036], [5.428, 3.46, 20.563], [9.181, 4.783, 19.173], [8.29, 6.471, 18.363], [9.038, 5.072, 24.299], [0.29, 0.967, 23.87], [5.542, 8.885, 22.764], [6.671, 1.083, 18.403], [5.54, 5.076, 24.296], [2.108, 8.374, 20.52], [7.15, 8.963, 18.659], [2.093, 3.407, 20.564], [7.293, -0.501, 22.471], [5.54, 2.263, 24.244], [9.042, 2.259, 24.252], [2.04, 8.888, 22.76], [2.037, 7.515, 24.232], [0.29, 7.476, 22.28], [7.291, 6.221, 23.869], [0.29, -0.498, 22.474], [9.04, 3.631, 22.777], [7.3, 2.222, 22.29], [5.537, 7.517, 24.238], [5.806, 6.288, 19.8], [3.791, 7.476, 22.28], [7.334, 3.761, 18.614], [1.935, 4.351, 18.62], [3.482, 7.569, 15.989], [0.549, 8.347, 18.432], [5.552, -0.459, 19.254], [3.411, 5.655, 19.228], [7.295, 7.471, 22.282], [3.79, 4.749, 22.483], [4.246, 8.483, 18.565], [3.794, -0.498, 22.476], [5.541, 3.637, 22.774], [2.042, 2.262, 24.244], [2.332, -0.168, 16.885], [8.968, 3.387, 20.677], [0.151, 3.272, 18.717], [0.289, 6.223, 23.866], [7.268, 4.612, 14.476], [3.984, 7.353, 20.143], [9.039, -0.184, 24.29], [9.124, 8.655, 20.605], [7.293, 4.748, 22.483], [2.038, 3.635, 22.773], [3.792, 2.224, 22.287], [5.641, 6.542, 14.58], [5.589, 8.628, 20.729], [9.721, 1.129, 12.217], [8.724, 0.97, 20.005], [9.772, 7.205, 16.642], [7.938, 7.154, 15.367], [9.276, 10.065, 14.67], [5.652, 2.449, 15.596], [5.174, -0.445, 15.954], [0.356, 8.388, 15.204], [9.768, 4.702, 16.239], [7.679, 3.308, 16.252], [0.544, 5.771, 19.037], [8.843, 9.22, 16.702], [2.329, 9.117, 14.936], [5.344, 0.775, 13.898], [3.754, 3.123, 18.46], [1.861, 4.485, 16.625], [4.068, 1.343, 16.763], [5.509, 7.734, 16.471], [4.887, 4.375, 14.576]]}, "run_times": ["melt and quench of 2 cells with the learned potential PET-MAD, 64 runs (165 atoms): 2,091 to 6,829 s each on 4 vCPUs (AMD EPYC, Intel Xeon).", "r²SCAN relaxation in VASP, 128 runs (165 atoms): 1,042 to 4,880 s each on 16 vCPUs (AMD EPYC, Intel Xeon).", "HSE06 single point in VASP, 4 runs (165 atoms): 1,781 to 2,546 s each on 16 vCPUs (AMD EPYC)."]}